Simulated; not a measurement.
{"formula": "Mg2FeRuAs2", "space_group": "C2/m", "property": "altermagnetism and spin splitting", "method": {"name": "r²SCAN", "program": "dft", "known_error": "Its classing of a given order agreed with a second analysis for all 137 antiferromagnets in our tests, so it is as sure as the calculated order and structure."}, "notes": ["These values belong to the calculated collinear order, which may well not be the real one, and another order would have others.", "The remaining notes are on the crystal's structure and ground state.", "r²SCAN puts the magnetic metals Cr, Fe and Co too low in energy beside many of their compounds, so one that has been made can seem unstable, most of all where that element is among its competing phases.", "r²SCAN can give a metal moments that are too large, or that the real one lacks, and can choose the wrong order."], "values": {"is_altermagnet": false, "largest_spin_moment_within_a_sphere_μB": 2.82}, "structure": {"cell": {"a": 13.655, "b": 5.805, "c": 5.489, "beta": 113.52}, "sites": [["Mg", "4i", 0.1546, 0, 0.4169], ["Mg", "4i", 0.3323, 0, 0.0896], ["Fe", "4g", 0, 0.2786, 0], ["Ru", "4h", 0, 0.2597, 0.5], ["As", "4i", 0.1155, 0, 0.879], ["As", "4i", 0.3674, 0, 0.6178]], "relaxed_in": "r²SCAN", "starting_structure": "a calculated one from the Alexandria database"}, "ground_state": {"method": "r²SCAN", "program": "dft", "energy_above_hull_meV_per_atom": 147, "magnetic_order": "antiferromagnetic"}, "notes_on_the_results": {"notes": ["In the calculated order, spins are parallel out to 2.57 Å, and opposed in all of the Fe–Fe pairs at 3.23 Å. The real crystal's pattern can be another.", "It isn't an altermagnet, since a translation takes one spin's atoms to the other's, which makes the two spins' bands the same at every k-point. None of the orders that were searched is one.", "The remaining notes are on the crystal's structure and ground state.", "The crystal's relaxation began in space group Ibam with 12 atoms in the primitive cell, and didn't keep that symmetry.", "Against the structure on which the magnetic orders were first compared, the lowest one's relaxation shifts atoms by up to 0.17 Å."]}}